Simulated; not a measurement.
{"formula": "Li3CeNp2Se6", "space_group": "C2/m", "property": "magnetic ordering temperature, exchange couplings and magnons", "method": {"name": "r²SCAN linear response, with a classical Monte Carlo", "program": "The DFT code and UppASD 6.0.2", "known_error": "Our tests had too few crystals with such spins to give its error."}, "notes": ["These values belong to the calculated collinear order, which may well not be the real one, and another order would have others.", "Because of the f moments of Ce and Np, none of the figures below is given as a value.", "The spins are turned slightly, with all the electrons free to relax, and the energy is mapped on E = −Σ J e·e over pairs of unit vectors, so a positive J favours parallel spins.", "The response is on a k-mesh of 108 points, with 132 empty bands and a smearing of 0.05 eV.", "The Curie–Weiss temperature is much rougher than an ordering temperature, and can have the wrong sign where couplings compete.", "The remaining notes are on the crystal's structure and ground state.", "r²SCAN leaves the 4f electron of trivalent Ce at the Fermi level, which can make an insulator a metal. A partly filled 4f shell has several states in r²SCAN, and a calculation can end in one that is up to 0.1 eV per atom above the lowest.", "A partly filled 5f shell has several states in r²SCAN, and a calculation can end in one that is up to 0.1 eV per atom above the lowest, with another gap and another ranking of the magnetic orders.", "The ground state's moments on neptunium are the spins alone, without the orbital moments that spin–orbit coupling brings. The real moments on neptunium, and their order, may be quite different, or they may vanish.", "r²SCAN puts the filled 5f levels of neptunium too high and the empty ones too low, so the real gap may be much wider than r²SCAN's.", "With spin–orbit coupling a gap in r²SCAN is usually too narrow, so it needn't be nearer the real one than the gap without.", "r²SCAN can choose the wrong magnetic order, or give one to a crystal that really has none."], "caution": "Some of these results are doubtful; see the notes after them.", "values": {"curie_temperature_K": null}, "structure": {"cell": {"a": 7.278, "b": 12.648, "c": 6.948, "beta": 110.4}, "sites": [["Li", "2a", 0, 0, 0], ["Li", "4g", 0, 0.3307, 0], ["Ce", "2d", 0, 0.5, 0.5], ["Np", "4h", 0, 0.1663, 0.5], ["Se", "4i", 0.249, 0, 0.758], ["Se", "8j", 0.2463, 0.1684, 0.2431]], "relaxed_in": "r²SCAN", "starting_structure": "a calculated one from the Alexandria database"}, "ground_state": {"method": "r²SCAN", "program": "dft", "energy_above_hull_meV_per_atom": 6, "magnetic_order": "ferromagnetic", "kind_of_order_is_decided_in_this_method": false}, "notes_on_the_results": {"notes": ["In this calculation it is an insulator. Its spins are Ce 1.04 and Np 3.98 μB, with what they induce around them. Spin–orbit coupling is left out, and the functional describes the f moments of Ce and Np badly, so what follows may be far from the truth.", "The chief couplings in meV, each with the first atom's number of such neighbours: Ce–Np +1.42 (4 at 4.20 Å), +1.24 (2 at 4.22 Å), +0.13 (4 at 8.42 Å), +0.01 (2 at 8.42 Å); Np–Np +4.05 (1 at 4.21 Å), +2.93 (2 at 4.21 Å), −0.27 (2 at 7.28 Å), +0.11 (2 at 8.12 Å), −0.06 (2 at 8.12 Å).", "All of one atom's couplings add up to: Ce +8.85, Np +14.1 meV. The model fades them out between 7 and 14 Å, and each sum is of the faded ones, though the chief couplings are given whole.", "In the model this order is stable against every small turn, so no spiral, canting or other order lies lower.", "In a classical Monte Carlo (UppASD) it orders at 29 K, against 49 K in mean field. In one direction its order has next to no stiffness, since its layers or chains are hardly coupled or since couplings cancel, and a lone layer or chain of such spins never quite orders. So the Monte Carlo's figure is only an estimate: the temperature at which the order spreads across the finite sample that was simulated, or across one of its layers. Whether and where the real crystal orders would depend on its anisotropy and on quantum fluctuations, which are left out. The Curie–Weiss temperature is +45 K for these classical spins.", "Magnons, by UppASD's linear spin-wave theory without anisotropy: their band is 19 meV wide, and the stiffness D of ħω = Dq² is 18 meV Å², the geometric mean of three principal values that run from 4.0 to 40. That is an exchange stiffness A of 0.22 pJ/m.", "In our tests this response put near neighbours' couplings up to about 4 meV too far in favour of the order that it started from. With couplings as weak as these, that can decide whether the order is stable, and raise its temperature and its magnons' energies and speeds.", "With the same couplings, quantum spins that all had one S would have mean-field and Curie–Weiss temperatures (S + 1)/S times as large as these classical ones. But the model's moments differ in size, and if the real spins do too, no such factor holds.", "The remaining notes are on the crystal's structure and ground state.", "The magnetic order is undecided, since the states that were compared may fill their orbitals differently."]}, "run_times": {"this_property": ["r²SCAN single point (12 atoms, 60 k-points, spin-polarised, light settings): 4.8 min on 4 vCPUs (Intel Xeon).", "r²SCAN single point with exchange couplings (12 atoms, 108 k-points, spin-polarised): 9.8 min on 16 vCPUs (Intel Xeon).", "UppASD, classical Heisenberg Monte Carlo temperature scan with the model's ground state and spin waves (3 spins and 162 couplings per cell, supercells of some thousands of spins): 15 s on 16 vCPUs (Intel Xeon).", "Together these used 3.0 vCPU-hours."]}}